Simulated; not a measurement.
{"formula": "C18H28N4O2S2Si", "space_group": "P-1", "property": "electric field gradients and quadrupole couplings", "method": {"name": "r²SCAN+rVV10", "program": "dft", "known_error": "In our tests on 74 crystals, 83 quadrupole couplings of various elements lay typically 10% from the measured ones, and within 25% four times in five, though small ones can be far off."}, "notes": ["The gradients are for atoms at rest. Vzz is the tensor's principal value of largest size. A coupling is the size of eQVzz/h, for the isotope's tabulated quadrupole moment Q (Stone, IAEA, INDC(NDS)-0833, 2021). A site's number counts its element's sites in the structure's order.", "Our tests had no ²H, and no ¹⁴N in a molecule. Where water or a CH₃, NH₃ or NH₄ group turns, a measured coupling is an average, and can be far smaller.", "The remaining notes are on the crystal's structure and ground state.", "In a crystal of molecules, the gap in r²SCAN+rVV10 was typically 35 to 45% narrower than by G₀W₀ in our tests."], "values": {"sites": {"N1": {"Vzz_1e21_V_per_m2": 0.32, "asymmetry": 0.69, "Vzz_axis": "at 47° to its shortest bond (to C)", "isotope": "14N", "quadrupole_coupling_size_MHz": 0.159, "highest_NQR_line_MHz": 0.146}, "N2": {"Vzz_1e21_V_per_m2": 4.27, "asymmetry": 0.47, "Vzz_axis": "at 34° to its shortest bond (to C)", "isotope": "14N", "quadrupole_coupling_size_MHz": 2.11, "highest_NQR_line_MHz": 1.83}, "H1": {"Vzz_1e21_V_per_m2": 2.93, "asymmetry": 0.13, "isotope": "2H", "quadrupole_coupling_size_MHz": 0.202, "highest_NQR_line_MHz": 0.158}, "H2": {"Vzz_1e21_V_per_m2": 2.82, "asymmetry": 0.03, "isotope": "2H", "quadrupole_coupling_size_MHz": 0.195, "highest_NQR_line_MHz": 0.148}, "H3": {"Vzz_1e21_V_per_m2": 2.78, "asymmetry": 0.04, "isotope": "2H", "quadrupole_coupling_size_MHz": 0.192, "highest_NQR_line_MHz": 0.146}, "H4": {"Vzz_1e21_V_per_m2": 2.73, "asymmetry": 0.07, "isotope": "2H", "quadrupole_coupling_size_MHz": 0.189, "highest_NQR_line_MHz": 0.145}, "H5": {"Vzz_1e21_V_per_m2": 2.87, "asymmetry": 0.04, "isotope": "2H", "quadrupole_coupling_size_MHz": 0.198, "highest_NQR_line_MHz": 0.15}, "H6": {"Vzz_1e21_V_per_m2": 2.78, "asymmetry": 0.03, "isotope": "2H", "quadrupole_coupling_size_MHz": 0.192, "highest_NQR_line_MHz": 0.145}, "H7": {"Vzz_1e21_V_per_m2": 2.8, "asymmetry": 0.04, "isotope": "2H", "quadrupole_coupling_size_MHz": 0.194, "highest_NQR_line_MHz": 0.147}, "H8": {"Vzz_1e21_V_per_m2": 2.92, "asymmetry": 0.03, "isotope": "2H", "quadrupole_coupling_size_MHz": 0.202, "highest_NQR_line_MHz": 0.152}, "H9": {"Vzz_1e21_V_per_m2": 2.73, "asymmetry": 0.03, "isotope": "2H", "quadrupole_coupling_size_MHz": 0.189, "highest_NQR_line_MHz": 0.143}, "H10": {"Vzz_1e21_V_per_m2": 2.72, "asymmetry": 0.02, "isotope": "2H", "quadrupole_coupling_size_MHz": 0.188, "highest_NQR_line_MHz": 0.142}, "H11": {"Vzz_1e21_V_per_m2": 2.76, "asymmetry": 0.03, "isotope": "2H", "quadrupole_coupling_size_MHz": 0.191, "highest_NQR_line_MHz": 0.144}, "H12": {"Vzz_1e21_V_per_m2": 2.76, "asymmetry": 0.03, "isotope": "2H", "quadrupole_coupling_size_MHz": 0.191, "highest_NQR_line_MHz": 0.145}, "H13": {"Vzz_1e21_V_per_m2": 2.77, "asymmetry": 0.01, "isotope": "2H", "quadrupole_coupling_size_MHz": 0.192, "highest_NQR_line_MHz": 0.144}, "H14": {"Vzz_1e21_V_per_m2": 2.84, "asymmetry": 0.03, "isotope": "2H", "quadrupole_coupling_size_MHz": 0.196, "highest_NQR_line_MHz": 0.149}, "Si": {"Vzz_1e21_V_per_m2": 1.65, "asymmetry": 0.57}, "C1": {"Vzz_1e21_V_per_m2": -0.58, "asymmetry": 0.58}, "C2": {"Vzz_1e21_V_per_m2": 4.06, "asymmetry": 0.44}, "C3": {"Vzz_1e21_V_per_m2": -4.0, "asymmetry": 0.71}, "C4": {"Vzz_1e21_V_per_m2": 0.73, "asymmetry": 0.13}, "C5": {"Vzz_1e21_V_per_m2": -3.36, "asymmetry": 0.06}, "C6": {"Vzz_1e21_V_per_m2": 3.22, "asymmetry": 0.4}, "C7": {"Vzz_1e21_V_per_m2": 1.04, "asymmetry": 0.59}, "C8": {"Vzz_1e21_V_per_m2": 0.69, "asymmetry": 0.62}, "C9": {"Vzz_1e21_V_per_m2": 0.82, "asymmetry": 0.42}, "O": {"Vzz_1e21_V_per_m2": 13.2, "asymmetry": 0.46, "isotope": "17O", "quadrupole_coupling_size_MHz": 8.16, "highest_NQR_line_MHz": 2.36}, "S": {"Vzz_1e21_V_per_m2": 19.6, "asymmetry": 0.03, "isotope": "33S", "quadrupole_coupling_size_MHz": 32.9, "highest_NQR_line_MHz": 16.5}}}, "structure": {"cell": {"a": 6.852, "b": 8.578, "c": 9.112, "alpha": 75.25, "beta": 86.02, "gamma": 81.94}, "sites": [["N", "2i", 0.1375, 0.8166, 0.1194], ["N", "2i", 0.1278, 0.9499, 0.8214], ["H", "2i", -0.0135, 0.5872, 0.8401], ["H", "2i", -0.0048, 0.1587, 0.5637], ["H", "2i", 0.1916, 0.655, 0.6385], ["H", "2i", 0.1973, 0.1825, 0.7623], ["H", "2i", 0.1886, 0.0374, 0.4912], ["H", "2i", 0.2164, 0.2375, 0.494], ["H", "2i", 0.3296, 0.4505, 0.0397], ["H", "2i", 0.3153, 0.8295, 0.5889], ["H", "2i", 0.3518, 0.3781, 0.8714], ["H", "2i", 0.3886, 0.6702, 0.7455], ["H", "2i", 0.4834, 0.2664, 0.03], ["H", "2i", 0.476, 0.8552, 0.3448], ["H", "2i", 0.5056, 0.0175, 0.839], ["H", "2i", 0.4806, 0.0658, 0.3209], ["Si", "1a", 0, 0, 0], ["C", "2i", 0.0183, 0.2968, 0.1327], ["C", "2i", 0.1216, 0.8075, 0.7927], ["C", "2i", 0.1772, 0.2465, 0.0493], ["C", "2i", 0.1549, 0.128, 0.5571], ["C", "2i", 0.205, 0.7057, 0.215], ["C", "2i", 0.2354, 0.0764, 0.7167], ["C", "2i", 0.2603, 0.7397, 0.6831], ["C", "2i", 0.3441, 0.3425, 0.9958], ["C", "2i", 0.4591, 0.0387, 0.7228], ["O", "2i", 0.1954, 0.1071, 0.0127], ["S", "2i", 0.2981, 0.5556, 0.3445]], "relaxed_in": "r²SCAN+rVV10", "starting_structure": "a measured one from the Crystallography Open Database"}, "ground_state": {"method": "r²SCAN+rVV10", "program": "dft", "energy_above_hull_meV_per_atom": 172, "magnetic_order": "none"}, "notes_on_the_results": {"notes": ["By Löwdin's projections, N1's p orbital along the axis of Vzz holds 1.35 electrons, and the two across it 1.35 each on average; N2's p orbital along the axis of Vzz holds 1.17 electrons, and the two across it 1.42 each on average. These counts move charge from anions to cations, so they compare only between sites with like neighbours, and to about 0.03 electron. In our tests such counts followed large changes of a gradient, but not always those of about 10%.", "The remaining notes are on the crystal's structure and ground state.", "Its volume ends 6% smaller than in the measured structure from which it began. The calculation leaves out thermal and zero-point expansion."]}, "run_times": {"this_property": ["r²SCAN+rVV10 single point with electric field gradients (55 atoms, 90 k-points): 27 s on 16 vCPUs (AMD EPYC).", "r²SCAN+rVV10 single point (55 atoms, 90 k-points): 34 s on 16 vCPUs (AMD EPYC).", "Together these used 16 vCPU-minutes."]}}